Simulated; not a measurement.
{"formula": "Y4N2S3", "space_group": "C2/m", "property": "electric field gradients and quadrupole couplings", "method": {"name": "r²SCAN", "program": "dft", "known_error": "In our tests on 74 crystals, 83 quadrupole couplings of various elements lay typically 10% from the measured ones, and within 25% four times in five, though small ones can be far off."}, "notes": ["The gradients are for atoms at rest. Vzz is the tensor's principal value of largest size. A coupling is the size of eQVzz/h, for the isotope's tabulated quadrupole moment Q (Stone, IAEA, INDC(NDS)-0833, 2021). A site's number counts its element's sites in the structure's order.", "The remaining notes are on the crystal's structure and ground state.", "The gap in r²SCAN is typically 20 to 30% too narrow, by our tests."], "caution": "Some of these results are doubtful; see the notes after them.", "values": {"sites": {"Y1": {"Vzz_1e21_V_per_m2": 9.32, "asymmetry": 0.09}, "Y2": {"Vzz_1e21_V_per_m2": -9.74, "asymmetry": 0.11}, "N": {"Vzz_1e21_V_per_m2": -1.99, "asymmetry": 0.05, "Vzz_axis": "at 19° to its shortest bond (to Y)", "isotope": "14N", "quadrupole_coupling_size_MHz": 0.984, "highest_NQR_line_MHz": 0.75}, "S1": {"Vzz_1e21_V_per_m2": -2.36, "asymmetry": 0.97, "isotope": "33S", "quadrupole_coupling_size_MHz": 3.96, "highest_NQR_line_MHz": 2.27}, "S2": {"Vzz_1e21_V_per_m2": -0.63, "asymmetry": 0.8, "isotope": "33S", "quadrupole_coupling_size_MHz": 1.05, "highest_NQR_line_MHz": 0.58}}}, "structure": {"cell": {"a": 12.925, "b": 3.832, "c": 9.854, "beta": 128.43}, "sites": [["Y", "4i", 0.2401, 0, 0.3518], ["Y", "4i", 0.437, 0, 0.1461], ["N", "4i", 0.3566, 0, 0.6388], ["S", "2a", 0, 0, 0], ["S", "4i", 0.1734, 0, 0.7833]], "relaxed_in": "r²SCAN", "starting_structure": "a calculated one from the Materials Project"}, "ground_state": {"method": "r²SCAN", "program": "dft", "energy_above_hull_meV_per_atom": 0, "magnetic_order": "none"}, "notes_on_the_results": {"notes": ["By Löwdin's projections, N's p orbital along the axis of Vzz holds 1.43 electrons, and the two across it 1.41 each on average. These counts move charge from anions to cations, so they compare only between sites with like neighbours, and to about 0.03 electron. In our tests an imbalance of under 0.2 electron followed the gradient poorly.", "Where the asymmetry is near 1, Vzz's sign and axis say little.", "The remaining notes are on the crystal's structure and ground state.", "Learned potentials relaxed some other structures of this formula and put them higher, and DFT didn't calculate them, so one may still be lower."]}, "run_times": {"this_property": ["r²SCAN single point with electric field gradients (9 atoms, 200 k-points): 10 s on 4 vCPUs (AMD EPYC).", "r²SCAN single point (9 atoms, 200 k-points): 13 s on 4 vCPUs (AMD EPYC).", "Together these used 92 vCPU-seconds."]}}